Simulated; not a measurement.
{"formula": "Y2InGa9", "space_group": "P4/mmm", "property": "electric field gradients and quadrupole couplings", "method": {"name": "r²SCAN", "program": "dft", "known_error": "In our tests on 74 crystals, 83 quadrupole couplings of various elements lay typically 10% from the measured ones, and within 25% four times in five, though small ones can be far off."}, "notes": ["The gradients are for atoms at rest. Vzz is the tensor's principal value of largest size. A coupling is the size of eQVzz/h, for the isotope's tabulated quadrupole moment Q (Stone, IAEA, INDC(NDS)-0833, 2021). A site's number counts its element's sites in the structure's order.", "Spin–orbit coupling is left out, which can move the gradients at and beside In. In our tests it moved some heavy elements' by next to nothing, and Bi's in Bi₂Se₃ by over half."], "caution": "Some of these results are doubtful; see the notes after them.", "values": {"sites": {"Y": {"Vzz_1e21_V_per_m2": 0.46, "asymmetry": 0.0}, "In": {"Vzz_1e21_V_per_m2": 4.17, "asymmetry": 0.0, "isotope": "115In", "quadrupole_coupling_size_MHz": 77.8, "highest_NQR_line_MHz": 13.0}, "Ga1": {"Vzz_1e21_V_per_m2": -1.37, "asymmetry": 0.0, "Vzz_axis": "along c", "isotope": "69Ga", "quadrupole_coupling_size_MHz": 5.65, "highest_NQR_line_MHz": 2.82}, "Ga2": {"Vzz_1e21_V_per_m2": 6.58, "asymmetry": 0.04, "Vzz_axis": "at right angles to c", "isotope": "69Ga", "quadrupole_coupling_size_MHz": 27.2, "highest_NQR_line_MHz": 13.6}, "Ga3": {"Vzz_1e21_V_per_m2": 7.85, "asymmetry": 0.0, "Vzz_axis": "along c", "isotope": "69Ga", "quadrupole_coupling_size_MHz": 32.5, "highest_NQR_line_MHz": 16.2}, "Ga4": {"Vzz_1e21_V_per_m2": 3.75, "asymmetry": 0.55, "Vzz_axis": "at right angles to c", "isotope": "69Ga", "quadrupole_coupling_size_MHz": 15.5, "highest_NQR_line_MHz": 8.15}}}, "structure": {"cell": {"a": 4.238, "c": 13.072}, "sites": [["Y", "2g", 0, 0, 0.3374], ["In", "1a", 0, 0, 0], ["Ga", "1c", 0.5, 0.5, 0], ["Ga", "2e", 0, 0.5, 0.5], ["Ga", "2h", 0.5, 0.5, 0.344], ["Ga", "4i", 0, 0.5, 0.1673]], "relaxed_in": "r²SCAN", "starting_structure": "a calculated one from the Alexandria database"}, "ground_state": {"method": "r²SCAN", "program": "dft", "energy_above_hull_meV_per_atom": 129, "magnetic_order": "none"}, "notes_on_the_results": {"notes": ["By Löwdin's projections, Ga2's p orbital along the axis of Vzz holds 0.57 electrons, and the two across it 0.73 each on average; Ga3's p orbital along the axis of Vzz holds 0.54 electrons, and the two across it 0.72 each on average; Ga4's p orbital along the axis of Vzz holds 0.55 electrons, and the two across it 0.65 each on average. These counts move charge from anions to cations, so they compare only between sites with like neighbours, and to about 0.03 electron. In our tests an imbalance of under 0.2 electron followed the gradient poorly.", "At Y and In, a coarser mesh of k-points may change the gradient by up to a quarter, or by 0.04 × 10²¹ V/m² where it is small."]}, "run_times": {"this_property": ["r²SCAN single point with electric field gradients (12 atoms, 864 k-points): 22 s on 16 vCPUs (Intel Xeon).", "r²SCAN single point with electric field gradients (12 atoms, 392 k-points): 38 s on 4 vCPUs (Intel Xeon).", "r²SCAN single point (12 atoms, 392 k-points): 54 s on 4 vCPUs (Intel Xeon).", "Together these used 12 vCPU-minutes."]}}